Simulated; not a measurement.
{"formula": "Zr2MnCoIr2Al2", "space_group": "P-4m2", "property": "electric field gradients and quadrupole couplings", "method": {"name": "r²SCAN", "program": "dft", "known_error": "These runs use the DFT code's usual PAW data, as the ground state did."}, "notes": ["The gradients are for atoms at rest. Vzz is the tensor's principal value of largest size. A coupling is the size of eQVzz/h, for the isotope's tabulated quadrupole moment Q (Stone, IAEA, INDC(NDS)-0833, 2021). A site's number counts its element's sites in the structure's order.", "Spin–orbit coupling is left out, which can move the gradients at and beside Ir. In our tests it moved some heavy elements' by next to nothing, and Bi's in Bi₂Se₃ by over half.", "The gradients are those of the magnetic state, whose order, uneven filling of the orbitals or slight distortion can give a site a gradient or an asymmetry that the structure's symmetry forbids. Where it makes a site's atoms differ, the largest is given. An NQR line leaves out the hyperfine field of that order, which would split it.", "The remaining notes are on the crystal's structure and ground state.", "r²SCAN puts the magnetic metals Cr, Fe and Co too low in energy beside many of their compounds, so one that has been made can seem unstable, most of all where that element is among its competing phases.", "r²SCAN can give a metal moments that are too large, or that the real one lacks, and can choose the wrong order."], "caution": "Some of these results are doubtful; see the notes after them.", "values": {"sites": {"Zr": {"Vzz_1e21_V_per_m2": -2.89, "asymmetry": 0.86, "isotope": "91Zr", "quadrupole_coupling_size_MHz": 12.3, "highest_NQR_line_MHz": 3.33}, "Mn": {"Vzz_1e21_V_per_m2": 0.73, "asymmetry": 0.0, "isotope": "55Mn", "quadrupole_coupling_size_MHz": 5.81, "highest_NQR_line_MHz": 1.74}, "Co": {"Vzz_1e21_V_per_m2": -0.4, "asymmetry": 0.0, "isotope": "59Co", "quadrupole_coupling_size_MHz": 4.03, "highest_NQR_line_MHz": 0.864}, "Ir1": {"Vzz_1e21_V_per_m2": -3.13, "asymmetry": 0.0, "Vzz_axis": "along c", "isotope": "191Ir", "quadrupole_coupling_size_MHz": 61.8, "highest_NQR_line_MHz": 30.9}, "Ir2": {"Vzz_1e21_V_per_m2": 3.88, "asymmetry": 0.0, "Vzz_axis": "along c", "isotope": "191Ir", "quadrupole_coupling_size_MHz": 76.5, "highest_NQR_line_MHz": 38.3}, "Al": {"Vzz_1e21_V_per_m2": -0.4, "asymmetry": 0.23, "isotope": "27Al", "quadrupole_coupling_size_MHz": 1.42, "highest_NQR_line_MHz": 0.42}}}, "structure": {"cell": {"a": 4.431, "c": 6.362}, "sites": [["Zr", "2g", 0, 0.5, 0.256], ["Mn", "1a", 0, 0, 0], ["Co", "1c", 0.5, 0.5, 0.5], ["Ir", "1b", 0.5, 0.5, 0], ["Ir", "1d", 0, 0, 0.5], ["Al", "2g", 0, 0.5, 0.7403]], "relaxed_in": "r²SCAN", "starting_structure": "a calculated one from the Open Quantum Materials Database"}, "ground_state": {"method": "r²SCAN", "program": "dft", "energy_above_hull_meV_per_atom": 57, "magnetic_order": "ferrimagnetic"}, "notes_on_the_results": {"notes": ["By Löwdin's projections in the DFT code, Ir1's d orbitals hold 8.06 electrons, and dxy + dx²−y² − (dxz + dyz)/2 − dz² is +0.01, with z along the axis of Vzz; Ir2's d orbitals hold 8.03 electrons, and dxy + dx²−y² − (dxz + dyz)/2 − dz² is −0.01, with z along the axis of Vzz. These counts move charge from anions to cations, so they compare only between sites with like neighbours, and to about 0.03 electron. A positive imbalance makes Vzz more positive, but uneven p orbitals, which aren't counted, often outweigh it.", "The gradient at Ir1 and Ir2 is less sure than the known error says.", "At Zr, Mn, Co and Al, a coarser mesh of k-points may change the gradient by up to a quarter, or by 0.04 × 10²¹ V/m² where it is small.", "Where the asymmetry is near 1, Vzz's sign and axis say little."]}, "run_times": {"this_property": ["r²SCAN single point with electric field gradients (8 atoms, 3,042 k-points, spin-polarised): 3.2 min on 4 vCPUs (Intel Xeon).", "r²SCAN single point with electric field gradients on a coarser k-mesh as a check (8 atoms, 1,372 k-points, spin-polarised): 4.3 min on 4 vCPUs (Intel Xeon).", "r²SCAN single point (8 atoms, 720 k-points, spin-polarised): 80 s on 4 vCPUs (AMD EPYC).", "Together these used 35 vCPU-minutes."]}}